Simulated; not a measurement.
{"formula": "Ca3GeS4", "space_group": "Pmm2", "property": "dielectric response", "method": {"name": "r²SCAN perturbation theory, at 0 K", "program": "dft", "known_error": "In our tests against measurements, in r²SCAN, electronic permittivities of main-group and closed-shell compounds were typically 4% too high (65 crystals), and static ones over 40 were from 6 to 130% too high, the largest worst (8, mostly measured at room temperature)."}, "notes": ["In our tests on crystals that have gaps under 1.5 eV and no Pb or Bi, the electronic permittivity was up to 40% off.", "The indices and the reflectance, at normal incidence, hold well below the gap and above the vibrations, and the polarisability is by Clausius and Mossotti's relation. A single permittivity is a mean over directions, and the single index and the reflectance follow from the mean electronic permittivity. The principal indices are listed lowest first, and the birefringence is their spread.", "Tensors have x along a and y in the plane of a and b, and a Born tensor is that of the atom at its site's listed position, with a row for each direction of the field. An element's sites are numbered in the structure's order.", "The listed frequencies are harmonic, at Γ and transverse, with each degenerate set given once. Stability away from Γ wasn't calculated.", "The static permittivity is for a cell that keeps its shape, so it leaves out any part from a piezoelectric strain.", "The remaining notes are on the crystal's structure and ground state.", "The gap in r²SCAN is typically 20 to 30% too narrow, by our tests."], "caution": "Some of these results are doubtful; see the notes after them.", "structure": {"cell": {"a": 3.962, "b": 11.329, "c": 4.04}, "sites": [["Ca", "1a", 0, 0, 0], ["Ca", "2h", 0.5, 0.2525, 0.4954], ["Ge", "1b", 0, 0.5, 0.0275], ["S", "1c", 0.5, 0, 0.4998], ["S", "1d", 0.5, 0.5, 0.415], ["S", "2g", 0, 0.2529, 0.9978]], "relaxed_in": "r²SCAN", "starting_structure": "a calculated one from the Open Quantum Materials Database"}, "values": {"static_permittivity": 51.4, "electronic_permittivity": 6.75, "ionic_permittivity": 44.6, "refractive_index": 2.6, "principal_refractive_indices": [2.437, 2.557, 2.79], "birefringence": 0.353, "reflectance_below_the_gap": 0.197, "electronic_polarisability_Å3_per_formula_unit": 28.4, "static_permittivity_tensor": [[79.5, 0, 0], [0, 62.0, 0], [0, 0, 12.6]], "electronic_permittivity_tensor": [[7.78, 0, 0], [0, 5.94, 0], [0, 0, 6.54]], "born_charges_e": [{"site": "Ca1", "mean": 2.54, "tensor": [[2.34, 0, 0], [0, 2.89, 0], [0, 0, 2.38]]}, {"site": "Ca2", "mean": 2.27, "tensor": [[2.24, 0, 0], [0, 2.19, -0.03], [0, -0.23, 2.37]]}, {"site": "Ge", "mean": 3.4, "tensor": [[4.65, 0, 0], [0, 3.46, 0], [0, 0, 2.1]]}, {"site": "S1", "mean": -2.48, "tensor": [[-2.3, 0, 0], [0, -2.8, 0], [0, 0, -2.34]]}, {"site": "S2", "mean": -2.97, "tensor": [[-4.83, 0, 0], [0, -1.56, 0], [0, 0, -2.52]]}, {"site": "S3", "mean": -2.51, "tensor": [[-2.17, 0, 0], [0, -3.19, -0.01], [0, -0.17, -2.18]]}], "infrared_active_frequencies_cm-1": [57, 61, 72, 75, 82, 111, 114, 174, 177, 193, 215, 240, 242, 243, 245, 248, 252, 269, 282], "permittivity_that_each_adds": [16.6, 20.5, 0.14, 1.92, 0.06, 0.13, 0.01, 0.28, 0.08, 1.25, 0.3, 1.22, 1.37, 0.02, 0.15, 0.09, 0.46, 0.01, 0.03], "other_optical_frequencies_cm-1": [83, 243], "highest_polar_longitudinal_frequency_cm-1": 332}, "ground_state": {"method": "r²SCAN", "program": "dft", "energy_above_hull_meV_per_atom": 61, "magnetic_order": "none"}, "notes_on_the_results": {"notes": ["The least direct gap is only 1.36 eV in r²SCAN, whose gaps are usually too narrow, so the electronic permittivity and the figures that grow with it may be too large. In our tests r²SCAN's ε∞ was 7% above measurement in GaAs, but 29% in Cu₂O, whose band edge has d states.", "Of the 44.6 that the ions add to the mean permittivity, 20.5 comes from the vibration at 61 cm⁻¹ (kinetic energy 55% Ge and 43% S) and 16.6 from that at 57 cm⁻¹ (62% Ge and 36% S). The polar vibrations' mean frequency, weighted by what each adds and taken over inverse squares, is 63 cm⁻¹.", "The lowest optical vibration's kinetic energy is 62% Ge and 36% S, and the highest one's 77% S and 17% Ca."]}, "run_times": {"this_property": ["r²SCAN DFPT Γ-point phonons, permittivity and Born charges with their ground state (8 atoms, 120 k-points, 360-point k-mesh for the density and further k-points of its own for the field's response): 68 s on 16 vCPUs (Intel Xeon).", "r²SCAN DFPT Γ-point phonons with their ground state (8 atoms, 486 k-points): 54 s on 16 vCPUs (Intel Xeon).", "Together these used 33 vCPU-minutes."]}}